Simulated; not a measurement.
{"formula": "Nd2Ru2O7", "space_group": "Fd-3m", "property": "dielectric response", "method": {"name": "PBEsol+U (U = 3.5 eV on Ru) perturbation theory, at 0 K, in its magnetic order and averaged over that order's domains", "program": "our DFT code", "known_error": "In our tests of PBEsol on magnetic insulators, nearly all with a U, the electronic permittivity was typically 17% above the measured one (17 crystals, whose mean errors ran from 5 to 40%), and the static one typically 15% off, mostly too high, and at worst by about 43% (19, many measured at room temperature), but no tested crystal had a moment on a 4d or 5d metal."}, "notes": ["The indices and the reflectance, at normal incidence, hold well below the gap and above the vibrations, and the polarisability is by Clausius and Mossotti's relation.", "Tensors have x along a and y in the plane of a and b, and a Born tensor is that of the atom at its site's listed position, with a row for each direction of the field. An element's sites are numbered in the structure's order.", "The listed frequencies are harmonic, at Γ and transverse, with each degenerate set given once. Stability away from Γ wasn't calculated.", "The remaining notes are on the crystal's structure and ground state.", "Nd is calculated as trivalent, with its 4f electrons held in the core, so their moment and levels are left out. Its PAW file is pslibrary's, regenerated with an added f projector that was set by agreement with VASP.", "r²SCAN can choose the wrong magnetic order, or give one to a crystal that really has none."], "caution": "Some of these results are doubtful; see the notes after them.", "structure": {"origin_choice": 2, "cell": {"a": 10.381}, "sites": [["Nd", "16c", 0, 0, 0], ["Ru", "16d", 0.5, 0.5, 0.5], ["O", "8a", 0.125, 0.125, 0.125], ["O", "48f", 0.4193, 0.125, 0.125]], "relaxed_in": "r²SCAN", "starting_structure": "a calculated one from the Materials Project"}, "values": {"static_permittivity": 20.3, "electronic_permittivity": 7.52, "ionic_permittivity": 12.8, "refractive_index": 2.74, "principal_refractive_indices": [2.742, 2.742, 2.742], "birefringence": 0.0, "reflectance_below_the_gap": 0.217, "electronic_polarisability_Å3_per_formula_unit": 22.6, "static_permittivity_tensor": [[20.3, 0, 0], [0, 20.3, 0], [0, 0, 20.3]], "electronic_permittivity_tensor": [[7.52, 0, 0], [0, 7.52, 0], [0, 0, 7.52]], "born_charges_e": [{"site": "Nd", "mean": 4.16, "tensor": [[4.16, 0.13, 0.13], [0.13, 4.16, 0.13], [0.13, 0.13, 4.16]]}, {"site": "Ru", "mean": 4.82, "tensor": [[4.82, -0.59, -0.59], [-0.59, 4.82, -0.59], [-0.59, -0.59, 4.82]]}, {"site": "O1", "mean": -2.87}, {"site": "O2", "mean": -2.52, "tensor": [[-1.76, 0, 0], [0, -2.89, -1.25], [0, -1.25, -2.89]]}], "infrared_active_frequencies_cm-1": [116, 142, 244, 330, 428, 475, 525], "permittivity_that_each_adds": [4.85, 0.91, 0.29, 1.57, 2.29, 0.43, 2.44], "other_optical_frequencies_cm-1": [52, 96, 184, 236, 255, 264, 301, 314, 333, 361, 415, 455, 478, 499, 522, 574, 580, 668], "highest_polar_longitudinal_frequency_cm-1": 652}, "ground_state": {"method": "r²SCAN", "program": "our DFT code", "energy_above_hull_meV_per_atom": 3, "magnetic_order_without_4f_moments": "antiferromagnetic", "kind_of_order_is_decided_in_this_method": false}, "notes_on_the_results": {"notes": ["In r²SCAN the gap is under 0.3 eV, so the crystal was relaxed again in PBEsol+U, with a U of 3.5 eV on Ru. These results are for that crystal, and the structure that is given is the one from which it began. The new cell is 1.3% smaller, and its gap on the k-mesh is 1.21 eV.", "The least direct gap is only 1.35 eV in PBEsol+U, whose gaps are usually too narrow, so the electronic permittivity and the figures that grow with it may be too large. In our tests r²SCAN's ε∞ was 7% above measurement in GaAs, but 29% in Cu₂O, whose band edge has d states.", "Of the 12.8 that the ions add to the mean permittivity, 4.85 comes from the vibration at 116 cm⁻¹ (kinetic energy 44% Nd, 43% Ru and 12% O), 2.44 from that at 525 cm⁻¹ (88% O and 11% Ru) and 2.29 from that at 428 cm⁻¹ (83% O and 10% Nd). The polar vibrations' mean frequency, weighted by what each adds and taken over inverse squares, is 169 cm⁻¹.", "The lowest optical vibration's kinetic energy is 98% Nd, and the highest one's 100% O.", "With so narrow a gap the electronic permittivity can be far off.", "The structure's symmetry forbids piezoelectricity.", "The remaining notes are on the crystal's structure and ground state.", "The magnetic order is undecided, since the states that were compared may fill their orbitals differently.", "In its magnetic order, a distortion shifts atoms by up to 0.02 Å, which is averaged out in the structure that is given.", "Without a U, the gap in r²SCAN of a compound with moments on an open d shell can be several times too narrow.", "The ground state leaves out spin–orbit coupling, which is strong on Ru, and can change or remove the moments, and with them the order and any gap."]}, "run_times": {"this_property": ["Our DFT code, PBEsol+U single point, 2 runs (44 atoms, 3×3×3 k-mesh, spin-polarised): 58 to 70 s each on 4 vCPUs (AMD EPYC).", "Our DFT code, PBEsol+U single point (44 atoms, 72 k-points, spin-polarised): 50 s on 16 vCPUs (AMD EPYC).", "Our DFT code, PBEsol+U search for the lowest filling of the orbitals (44 atoms, 4 k-points, spin-polarised, light settings): 5.6 min on 4 vCPUs (AMD EPYC).", "Our DFT code, PBEsol+U relaxation (44 atoms, 3×3×3 k-mesh, spin-polarised, 6 steps): 2.5 min on 16 vCPUs (AMD EPYC).", "Our DFT code, PBEsol+U single point with band energies, 3 runs (44 atoms, 72 k-points, spin-polarised): from 85 s (bands at 6 k-points) to 2.2 min (bands at 29 k-points) on 16 vCPUs (AMD EPYC), summing to 5.2 min.", "Our DFT code, PBEsol+U DFPT Γ-point phonons, permittivity and Born charges with their ground state (44 atoms, 36 k-points, 144-point k-mesh for the field's response in a reduced basis, spin-polarised): 1.9 h on 32 vCPUs (AMD EPYC).", "Together these used 64 vCPU-hours."]}}